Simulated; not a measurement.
{"formula": "Y4In", "space_group": "C2/m", "property": "relaxed structure and formation energy", "method": {"name": "r²SCAN", "program": "dft", "known_error": "On alloys and other crystals with few anions or none in our tests, it missed measured formation enthalpies by 0.05 eV per atom and volumes by 1.5% on average. Its competing phases and elements may have used any of our builds. Put on one zero, their energies agreed within 0.13 meV per atom in nine of ten, but about one magnetic run in fifty ended in another state."}, "notes": ["A learned potential took the relaxation's first steps, and DFT finished it. No distortion of lower symmetry was looked for, except any that an order of spins or orbitals brings, so the crystal may be unstable against one.", "The hull is built from a list of measured and predicted phases of these elements, in the same method. Most of those were relaxed by a learned potential and then loosely by DFT, which in a few left the potential's cell as it was.", "In our tests the cohesive energies of 22 transition metals missed by 0.4 eV per atom on average, and a compound carries its elements' errors in proportion.", "The states at the Fermi level are averaged over about 0.1 eV.", "A label such as Y1 counts that element's sites, in the structure's order.", "The formation energy is relative to hcp Y (ferromagnetic in r²SCAN, unlike the real metal; the moments lower that metal by about 40 meV per Y atom) and tetragonal In.", "Our list of phases has no other structure of this formula, so none was compared.", "r²SCAN can give a metal moments that are too large, or that the real one lacks, and can choose the wrong order."], "structure": {"cell": {"a": 17.95, "b": 4.902, "c": 6.937, "beta": 100.94}, "sites": [["Y", "2a", 0, 0, 0], ["Y", "2c", 0, 0, 0.5], ["Y", "4i", 0.1928, 0, 0.0986], ["Y", "4i", 0.2017, 0, 0.6005], ["Y", "4i", 0.4003, 0, 0.2074], ["In", "4i", 0.4024, 0, 0.7024]], "relaxed_in": "r²SCAN", "before_relaxation": {"source": "a calculated one from the Alexandria database", "space_group": "C2/m", "cell": {"a": 17.858, "b": 4.853, "c": 6.945, "beta": 100.26}, "sites": [["Y", "2a", 0, 0, 0], ["Y", "2c", 0, 0, 0.5], ["Y", "4i", 0.1934, 0, 0.098], ["Y", "4i", 0.2031, 0, 0.6006], ["Y", "4i", 0.3982, 0, 0.2084], ["In", "4i", 0.4044, 0, 0.705]]}}, "values": {"formation_energy_eV_per_atom": -0.226, "energy_above_hull_meV_per_atom": 71, "cohesive_energy_eV_per_atom": 4.0, "band_gap_eV": 0.0, "states_at_fermi_level_per_eV_per_atom": 0.79, "unenhanced_sommerfeld_coefficient_mJ_per_K2_per_mol_of_atoms": 1.86, "density_g_per_cm3": 5.21, "volume_Å3_per_atom": 29.96, "magnetic_order": "ferromagnetic", "kind_of_order_is_decided_in_this_method": true, "net_moment_μB_per_formula_unit": 1.08, "dimensions_of_bonding": 3, "is_polar": false, "nearest_neighbours_Å": {"Y–Y": 3.4, "Y–In": 3.42}, "neighbours": {"Y1": "8 Y (2 at 3.40, 2 at 3.47 and 4 at 3.50 Å) and 4 In at 3.46 Å [cuboctahedron]", "Y2": "8 Y (4 at 3.46, 2 at 3.47 and 2 at 3.55 Å) and 4 In at 3.46 Å [cuboctahedron]", "Y3": "10 Y at 3.40 to 3.66 Å and 2 In at 3.42 Å [cuboctahedron]", "Y4": "9 Y at 3.45 to 3.55 Å and 3 In (2 at 3.52 and 1 at 3.54 Å) [cuboctahedron]", "Y5": "3 In (1 at 3.43, 1 at 3.48 and 1 at 3.51 Å) and 9 Y at 3.46 to 3.66 Å [cuboctahedron]", "In": "12 Y at 3.42 to 3.54 Å [cuboctahedron]"}, "lowest_mixture_of_other_formulas": [{"formula": "Y2In", "space_group": "P6_3/mmc", "share_of_atoms": 0.6, "formation_energy_eV_per_atom": -0.495, "structure_is_from": "the Materials Project"}, {"formula": "Y", "share_of_atoms": 0.4}], "energy_above_that_mixture_meV_per_atom": 71}, "notes_on_the_results": {"notes": ["The relaxed crystal is itself among the listed phases, one from Alexandria."]}, "run_times": {"relaxation_and_ground_state": ["The learned potential PET-MAD, first guess at the structure, which DFT may not use (10 atoms): 13 s on 4 vCPUs (Intel Xeon).", "r²SCAN single point, 2 runs (10 atoms): 14 s (135 k-points, light settings) and 31 s (36 k-points, spin-polarised) on 4 vCPUs (AMD EPYC).", "r²SCAN single point, 17 runs (spin-polarised): from 13 s (10 atoms, 120 k-points, light settings) to 3.8 min (20 atoms, 192 k-points) on 16 vCPUs (AMD EPYC), summing to 18 min.", "r²SCAN relaxation, 2 runs (spin-polarised, 5 steps): 54 s (10 atoms, 162 k-points) and 1.8 min (20 atoms, 72 k-points) on 16 vCPUs (AMD EPYC).", "r²SCAN single point (20 atoms, 60 k-points, spin-polarised, light settings): 1.7 min on 16 vCPUs (AMD EPYC).", "r²SCAN single point with band energies (10 atoms, 384 k-points, bands at 225 k-points, spin-polarised): 40 s on 16 vCPUs (AMD EPYC).", "Together these used 6.3 vCPU-hours."]}}